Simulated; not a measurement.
{"formula": "CeRhAs", "space_group": "Pnma", "property": "the elastic constants, and the bulk, shear and Young's moduli", "method": {"name": "small strains, starting from the crystal as relaxed in optB86b-vdW", "program": "VASP 6.6.1", "run_in": "optB86b-vdW", "as_run": ["VASP strained the relaxed crystal, in optB86b-vdW."], "by_quantity": ["bulk modulus: optB86b-vdW, Hill's mean"], "in_general": "The cell is strained slightly along each independent direction, its atoms are relaxed, and the elastic constants are read from the stresses, in the ground state's own method and magnetic order. The moduli are Hill's means for a dense polycrystal at 0 K. They say how a perfect crystal gives at first, and nothing of when it yields or breaks. Our DFT code, VASP or ABINIT gives the forces and stresses, and our own scripts fit the constants to them. Outside our DFT code they also relax the atoms, and they correct VASP's stress for its cutoff."}, "notes": ["VASP strained the relaxed crystal, in optB86b-vdW."], "caution": "Some of these results are doubtful; see the notes after them.", "values": {"bulk_modulus_in_GPa": 106, "shear_modulus_in_GPa": 34, "Young's_modulus_in_GPa": 93}, "structure": {"cell": {"a": 7.443, "b": 4.362, "c": 7.302}, "sites": [["Ce", "4c", -0.009, 0.25, 0.2256], ["Rh", "4c", 0.2455, 0.25, 0.5716], ["As", "4c", 0.2856, 0.25, 0.9109]], "relaxed_in": "optB86b-vdW", "starting_structure": "a measured one from the Crystallography Open Database"}, "notes_on_the_results": {"notes": ["Elastic constants in GPa (atoms relaxed under strains of about 2%, x along a and y in the plane of a and b): C₁₁ = 92.3, C₁₂ = 70.0, C₁₃ = 86.3, C₂₂ = 195, C₂₃ = 153, C₃₃ = 214, C₄₄ = 34.2, C₅₅ = 41.1, C₆₆ = 41.9.", "A polycrystal, by Hill's mean: bulk modulus 106 GPa, shear modulus 34.3 GPa, Young's modulus 93.0 GPa, Poisson's ratio 0.35. The crystal is so anisotropic that the mean is only a rough guide, since Reuss's and Voigt's bounds put the bulk modulus between 88.3 and 125 GPa.", "A strain moves atoms by up to 0.08 Å, so a constant may depend on the strain's size."]}, "run_times": {"this_calculation": ["The learned potential PET-OMat, finite-difference Hessian to precondition DFT's relaxation, 7 runs (12 atoms): 8 to 14 s each on 4 vCPUs, summing to 71 s.", "VASP, optB86b-vdW relaxation in a fixed cell for the elastic constants, 7 runs (12 atoms, 832 k-points): from 37 min (2 steps) to 2.9 h (4 steps) on 16 vCPUs (AMD EPYC), summing to 15 h.", "VASP, optB86b-vdW single point for the elastic constants (12 atoms, 832 k-points): 28 min on 16 vCPUs (AMD EPYC).", "Together these used 252 vCPU-hours."]}}